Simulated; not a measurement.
{"formula": "SrPdGe", "space_group": "P2_13", "property": "orbital make-up of the electronic states", "method": {"name": "r²SCAN, with Löwdin's projections of the states", "program": "our DFT code", "known_error": "In our tests on 61 crystals, our DFT code and VASP agreed within 0.05 eV on a centre and 1 point on a share nine times in ten, but another choice of orbitals often changes a share by 10 to 60% of itself, and typically moves a centre by 0.1 eV, or by 0.3 for an early metal's d and 0.7 for a metal's p."}, "notes": ["Our DFT code projects the states on free atoms' orbitals, made orthogonal by Löwdin's method, and our own script averages over energy, so counts and shares are approximate.", "A shell's centre is the mean energy of the middle 80% of its filled states, over all its element's atoms, and its marks are the means around their 10% and 90% points. Its count includes its share of the bonds, so a formally empty shell has one too.", "Energies are from the Fermi level, and states are counted down to −12 eV, or −17 for Ge 4s and Ge 4p. A shell may have gaps between its marks, so its centre is a mean and needn't be a level. Weight in a distant band can pull a mark far out, and the centre too.", "Densities of states are of both spins, and are converged to about 5%, except beside narrow peaks and in dips. Those at the Fermi level are averaged over about 0.1 eV, so beside a steep edge they take in its tail.", "The rest of the states lies in shells that aren't named, such as most elements' outer s, or in no orbital, as between the atoms. Most metals' empty p shells aren't projected on, so their neighbours' counts and shares take in part of that weight.", "The empty d shell of Sr is projected on for the shares, and not for the counts.", "The d shell of Sr is wide enough to take in part of the neighbours' states, so its weight at the Fermi level can be too high."], "values": {"filled_shells": {"Pd 4d": {"electrons_per_atom": 9.4, "centre_eV": -3.49, "lower_mark_eV": -4.5, "upper_mark_eV": -2.3}, "Ge 4s": {"electrons_per_atom": 1.6, "centre_eV": -8.61, "lower_mark_eV": -9.4, "upper_mark_eV": -3.7}, "Ge 4p": {"electrons_per_atom": 3.3, "centre_eV": -2.47, "lower_mark_eV": -4.5, "upper_mark_eV": -0.5}}, "states_at_the_fermi_level_per_eV_per_atom": 0.21, "mean_states_per_eV_per_atom_in_ranges_from_the_fermi_level": {"−1.5 to 0 eV": 0.48, "−0.3 to 0 eV": 0.25, "0 to 0.3 eV": 0.21, "0 to 1.5 eV": 0.4}, "shares_at_the_fermi_level_percent": {"Ge 4p": 45, "Sr 4d": 29, "Pd 4d": 16, "Ge 4s": 2, "the rest": 8}, "states_at_the_fermi_level_per_eV_per_atom_of_its_element": {"Sr 4d": 0.18, "Pd 4d": 0.1, "Ge 4s": 0.014, "Ge 4p": 0.29}}, "structure": {"cell": {"a": 6.635}, "sites": [["Sr", "4a", 0.1199, 0.1199, 0.1199], ["Pd", "4a", 0.8369, 0.8369, 0.8369], ["Ge", "4a", 0.4186, 0.4186, 0.4186]], "relaxed_in": "r²SCAN", "starting_structure": "a calculated one, made by putting other elements into a structure from the Materials Project or the Crystallography Open Database and relaxing it with the learned potential PET-OMat"}, "ground_state": {"method": "r²SCAN", "program": "our DFT code", "energy_above_hull_meV_per_atom": 0, "magnetic_order": "none"}, "notes_on_the_results": {"notes": ["Within 1.5 eV of the Fermi level the density of states, per eV and atom and averaged over about 0.1 eV, is highest (0.90) at +0.55 eV. It stays above half of that from +0.38 to +0.68 eV. Within 1.5 eV of the Fermi level it is lowest (0.11) at +0.80 eV."]}, "run_times": {"this_property": ["Our DFT code, r²SCAN single point with density of states, 2 runs (12 atoms, 6×6×6 k-mesh, 10×10×10 k-mesh for the density of states): 27 to 34 s each on 16 vCPUs (AMD EPYC).", "Of these, the runs added for the analysis of the shells (methods run: r²SCAN) used 7.2 vCPU-minutes.", "Of these, the runs added for the analysis of the Fermi level (methods run: r²SCAN) used 9.1 vCPU-minutes.", "A calculation may also rest on runs that weren't added for it."]}}